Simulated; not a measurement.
{"formula": "Ca3SiP4", "space_group": "Pnma", "property": "band gap", "method": {"name": "HSE06, without phonons or spin–orbit coupling, but for the values that name the coupling", "program": "dft", "known_error": "In our tests on 150 semiconductors to which it gave 1 to 4 eV, HSE06 missed the measured gap by 0.3 eV on average, and was up to about 1 eV too narrow in ionic ones."}, "structure": {"cell": {"a": 7.767, "b": 9.811, "c": 9.167}, "sites": [["Ca", "4c", 0.163, 0.25, 0.0818], ["Ca", "8d", 0.0491, 0.5497, 0.3092], ["Si", "4c", 0.2658, 0.25, 0.5441], ["P", "4c", 0.039, 0.25, 0.3953], ["P", "4c", 0.1952, 0.25, 0.773], ["P", "8d", 0.1275, 0.5436, 0.9622]], "relaxed_in": "r²SCAN", "starting_structure": "a calculated one from the Alexandria database"}, "values": {"band_gap_eV": 1.92, "gap_type": "direct", "valence_top_at": "Γ", "conduction_bottom_at": "Γ", "least_direct_gap_eV": 1.92, "band_gap_with_spin_orbit_eV": 1.92}, "ground_state": {"method": "r²SCAN", "program": "dft", "energy_above_hull_meV_per_atom": 99, "band_gap_eV": 1.53, "magnetic_order": "none"}, "notes_on_the_results": {"notes": ["Spin–orbit coupling doesn't change the gap in r²SCAN on this structure, and so is taken not to change HSE06's."]}, "run_times": {"this_property": ["HSE06 single point with band energies (32 atoms, 3×3×3 k-mesh, bands at 7 k-points): 44 s on 32 vCPUs (AMD EPYC).", "r²SCAN+SOC single point with band energies (32 atoms, 3×3×3 k-mesh, with a search for the band edges over many further k-points): 34 s on 16 vCPUs (AMD EPYC).", "Together these used 33 vCPU-minutes.", "Of these, the runs added for a study of the band edges with spin–orbit coupling (methods run: r²SCAN+SOC) used 9.1 vCPU-minutes.", "A calculation may also rest on runs that weren't added for it."]}}